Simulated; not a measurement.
{"formula": "Ti2V2O7", "space_group": "P1", "property": "piezoelectric response", "method": {"name": "r²SCAN+U (U = 1.4 eV on Ti and 1 eV on V), from the Berry phases and stresses of strained cells, the Born charges and the vibrations at Γ, at 0 K, with those charges from Berry phases, and with the electronic permittivity in HSE06, in its magnetic order", "program": "dft", "known_error": "In our tests of r²SCAN on three crystals like wurtzite, d₃₃ was 2 to 20% from the measured one, and a soft crystal's coefficients, or those whose electrons' and atoms' parts largely cancel, can be much further off; none of those tests was on a magnet."}, "notes": ["Perturbation theory here doesn't take r²SCAN with spin, so the electronic permittivity, on which k² and g rest in part, is HSE06's. In our tests HSE06's electronic permittivity was 5% below the measured one in MnO, and 7 to 25% below PBEsol+U's in four oxides.", "The coefficients are the independent ones of one domain, in Voigt's notation, with x along a and y in the plane of a and b. e is for a held strain, and d for a free crystal. Both change sign in the inverted crystal.", "The remaining notes are on the crystal's structure and ground state.", "In our tests on oxides, the gap in r²SCAN with a U missed measured ones by 0.5 eV on average, and was about as often too wide as too narrow.", "r²SCAN+U can choose the wrong magnetic order, or give one to a crystal that really has none.", "With a U, an order of the d orbitals can distort a crystal far more than it really does."], "caution": "Some of these results are doubtful; see the notes after them.", "structure": {"cell": {"a": 5.086, "b": 5.223, "c": 5.331, "alpha": 103.14, "beta": 103.51, "gamma": 92.72}, "sites": [["Ti", "1a", 0, 0, 0], ["Ti", "1a", 0.0188, 0.2503, 0.5436], ["V", "1a", 0.4654, 0.8149, 0.5677], ["V", "1a", 0.5639, 0.4347, 0.9595], ["O", "1a", 0.1564, 0.9667, 0.3453], ["O", "1a", 0.2721, 0.5358, 0.6795], ["O", "1a", 0.2752, 0.1013, 0.8558], ["O", "1a", 0.5174, 0.6393, 0.2585], ["O", "1a", 0.7404, 0.1508, 0.6942], ["O", "1a", 0.7805, 0.699, 0.8377], ["O", "1a", 0.8527, 0.2796, 0.2024]], "relaxed_in": "r²SCAN+U (U = 1.4 eV on Ti and 1 eV on V)", "starting_structure": "a calculated one from the Alexandria database"}, "values": {"largest_longitudinal_e_C_per_m2": 0.46, "largest_longitudinal_d_pC_per_N": 2.8, "largest_shear_d_pC_per_N": 11.3, "size_of_hydrostatic_d_pC_per_N": 4.9, "largest_longitudinal_g_mV_m_per_N": 33.9, "largest_thickness_coupling_k2_percent": 0.4, "largest_shear_thickness_coupling_k2_percent": 2.6, "largest_clamped_film_e31f_C_per_m2": 0.74, "largest_harvesting_figure_GPa": 4.5, "e_C_per_m2": {"e11": 0.19, "e12": 0.01, "e13": 0.07, "e14": 0.14, "e15": -0.14, "e16": 0.06, "e21": -0.11, "e22": -0.03, "e23": -0.22, "e24": -0.13, "e25": 0.16, "e26": 0.17, "e31": 0.31, "e32": 0.43, "e33": 0.45, "e34": 0.1, "e35": -0.11, "e36": -0.11}, "d_pC_per_N": {"d11": 1.0, "d12": -0.4, "d13": 0.4, "d14": 3.1, "d15": -2.8, "d16": -0.3, "d21": 0.0, "d22": -0.3, "d23": -1.9, "d24": -4.4, "d25": 4.8, "d26": 5.4, "d31": 0.0, "d32": 2.2, "d33": 2.1, "d34": 4.1, "d35": -3.8, "d36": -5.1}}, "ground_state": {"method": "r²SCAN+U", "program": "dft", "energy_above_hull_meV_per_atom": 86, "magnetic_order": "ferromagnetic", "kind_of_order_is_decided_in_this_method": false}, "notes_on_the_results": {"notes": ["For one entry of the Born tensor of the site O4, r²SCAN+U gives 2.04 e and HSE06 gives −1.40 e. So large a difference is rare in our runs, and either calculation's Born charges may be far off, as may any figure that rests on them.", "Elastic constants, with the atoms free and no field: C₁₁ = 208, C₁₂ = 88.7, C₁₃ = 95.4, C₂₂ = 190, C₂₃ = 78.6, C₃₃ = 266, C₄₄ = 45.2, C₅₅ = 48.2 and C₆₆ = 62.9 GPa, among others.", "The longitudinal e is largest in size along (x, y, z) = (−0.12, −0.05, 0.99), at +0.46 C/m². Of that, +0.02 comes from the electrons with the atoms held, and +0.44 from the atoms' shifts, to which the vibration at 78 cm⁻¹ (75% O, 14% Ti and 11% V, by kinetic energy) gives +0.39.", "A plate's most nearly longitudinal thickness vibration has a coupling k² of up to 0.4%, with the plate's normal along (x, y, z) = (−0.19, −0.07, 0.98). Along it, the static permittivity with the cell held is 22.3, and the stiffness against stretching is 258 GPa. A shear thickness vibration's k² is up to 2.6%, with the normal along (x, y, z) = (−0.57, 0.82, 0.02). Its motion is along (x, y, z) = (−0.27, −0.05, 0.96), with an e of 0.32 C/m² in size and a stiffness at zero field of 45.8 GPa. The static permittivity along that normal is 9.3.", "In a film that its substrate holds in the plane, the transverse coefficient e₃₁,f, which is the charge on its faces for a stretch in the plane, is up to 0.74 C/m² in size, with the film's normal along (x, y, z) = (0.48, −0.66, 0.57). With that normal, e₃₁,f is +0.74 C/m² for a stretch along (x, y, z) = (−0.46, 0.37, 0.81), against +0.10 for one across that. Of the +0.74, +0.02 comes from the electrons with the atoms held, and +0.72 from the atoms' shifts, to which the vibration at 185 cm⁻¹ (52% Ti, 33% O and 15% V, by kinetic energy) gives +0.56. The harvesting figure e₃₁,f²/ε is up to 4.5 GPa, with the normal along (x, y, z) = (0.54, −0.74, 0.40), where e₃₁,f is 0.72 C/m² in size and the film's relative permittivity is 13.0.", "In size, the largest longitudinal d is 2.8 pC/N, along (x, y, z) = (−0.63, 0.75, 0.21). The largest voltage coefficient g of a plate with electrodes on its faces, which is d over the free crystal's permittivity, both along its normal, is 33.9 mV m/N, along (x, y, z) = (−0.63, 0.75, 0.19). The largest shear coefficient of any cut is 11.3 pC/N in size, with the field along (x, y, z) = (0.19, −0.67, 0.72), and the shear in the plane normal to the field. The hydrostatic coefficient, which is the polarisation that an equal pressure on all sides gives, is 4.9 pC/N in size.", "For comparison, the crystal was relaxed again and calculated wholly in PBEsol, with a U of 2.4 eV on V. Its volume there is 1.0% smaller. Its gap on the k-mesh is then 0.78 eV. That gives a largest longitudinal e of 0.60 C/m² and d of 3.6 pC/N. That relaxation, and any run in PBEsol with phonons or Berry phases, count in this record's times, but not in its values.", "The remaining notes are on the crystal's structure and ground state.", "The crystal's relaxation began in space group P-1 with 11 atoms in the primitive cell, and didn't keep that symmetry.", "The magnetic order is undecided, since the lowest states are too close to rank with confidence.", "The gap depends on the order: in r²SCAN+U and on the same k-points, another state, with opposed spins and no net moment, has a gap that is 0.15 eV wider."]}, "run_times": {"this_property": ["r²SCAN+U finite-difference Γ-point phonons with their ground state (11 atoms, 180 k-points, spin-polarised): 14 min on 16 vCPUs (Intel Xeon).", "r²SCAN+U single point with Berry-phase polarisation, 80 runs (11 atoms, spin-polarised): from 20 s (392 k-points) to 1.8 min (7×7×7 k-mesh) on 16 vCPUs, summing to 52 min.", "HSE06 single point (11 atoms, 72 k-points, spin-polarised): 8.7 min on 16 vCPUs (Intel Xeon).", "HSE06 DFPT permittivity and Born charges with their ground state (11 atoms, 72 k-points, 288-point k-mesh for the field's response in a reduced basis, 10×10×10 k-mesh for the sum of the electric susceptibility, 3×3×3 k-mesh for the exact exchange in that response, spin-polarised): 84 min on 32 vCPUs (Intel Xeon).", "PBEsol+U single point, 4 runs (11 atoms, spin-polarised): from 7 s (48 k-points, light settings) to 22 s (96 k-points) on 4 vCPUs (AMD EPYC), summing to 56 s.", "PBEsol+U single point (11 atoms, 384 k-points, spin-polarised): 18 s on 16 vCPUs (AMD EPYC).", "PBEsol+U search for the lowest filling of the orbitals, 2 runs (11 atoms, 18 k-points, spin-polarised, light settings): 5 to 21 s each on 4 vCPUs (AMD EPYC).", "PBEsol+U relaxation, 2 runs (11 atoms, spin-polarised): 25 s (320 k-points, 2 steps) and 32 s (144 k-points, 8 steps) on 16 vCPUs (AMD EPYC).", "PBEsol+U single point with band energies, 2 runs (11 atoms, 320 k-points, spin-polarised): 19 s (bands at 14 k-points) and 31 s (bands at 486 k-points) on 16 vCPUs (AMD EPYC).", "PBEsol+U DFPT Γ-point phonons, permittivity and Born charges with their ground state (11 atoms, 180 k-points, further k-points of its own for the field's response, spin-polarised): 2.4 min on 16 vCPUs (AMD EPYC).", "PBEsol+U single point with Berry-phase polarisation, 13 runs (11 atoms, 9×9×9 k-mesh, spin-polarised): 34 to 82 s each on 16 vCPUs, summing to 11 min.", "Together these used 69 vCPU-hours."]}}